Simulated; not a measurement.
{"formula": "BeS", "space_group": "F-43m", "property": "point defect", "of": {"defect": "interstitial Li"}, "method": {"name": "r²SCAN supercell at one k-point, searched from several starting structures in PBEsol, corrected for its size, and set against HSE06's band edges", "program": "VASP 6.6.1, with our DFT code for the band edges and the permittivity, and pydefect 0.10.1 for the correction", "known_error": "This sort of defect wasn't checked systematically, but donors' levels deeper than 0.1 eV were 0.4 eV from measured ones on average, and anion vacancies' 0.6 eV; formation energies were 0.5 eV off for Schottky and Frenkel pairs, nearly all in halides, and a like calculation of neutral oxygen vacancies was 0.8 eV off."}, "notes": ["Charges from +1 to −1 were calculated, in a supercell of 54 atoms whose images lie 10.3 Å apart. There, at one mean-value k-point, away from Γ, VASP relaxed seven defect structures with PBEsol, and then, with r²SCAN, the best at each charge that the defect held. A relaxation stops, often at its first step in the second functional, once it is predicted to gain under 4 meV more in the first or 8 meV in the second, and that gain is counted. One that runs out of steps may have up to 50 meV left. The size correction (after Kumagai and Oba) uses a static permittivity of 7.1.", "The remaining notes are on the crystal's structure and ground state.", "The gap in r²SCAN is typically 20 to 30% too narrow, by our tests."], "caution": "Some of these results are doubtful; see the notes after them.", "values": {"host_band_gap_eV": 4.09, "stable_charges": [1, 0], "transition_levels": [{"charges": "+1/0", "above_valence_band_eV": 3.99, "below_conduction_band_eV": 0.1, "kind": "shallow donor"}], "formation_energy_with_fermi_level_at_valence_band_top_eV": {"+1": -0.95, "0": 3.04}, "formation_energy_with_fermi_level_in_mid_gap_eV": 1.1, "growth_for_these_energies": {"favours_the_defect": "most", "chemical_potentials_from_elements_at_0_K_eV": {"Li": -1.04}, "in_equilibrium_with": ["elemental Be", "solid Li₂S from the Materials Project"]}}, "structure": {"cell": {"a": 4.869}, "sites": [["Be", "4a", 0, 0, 0], ["S", "4c", 0.25, 0.25, 0.25]], "relaxed_in": "r²SCAN", "starting_structure": "a measured one from the Crystallography Open Database"}, "ground_state": {"method": "r²SCAN", "program": "our DFT code", "energy_above_hull_meV_per_atom": 0, "magnetic_order": "none"}, "notes_on_the_results": {"notes": ["Aligned by the mean electrostatic potential, HSE06's valence-band top lies 0.45 eV below r²SCAN's, and its conduction-band bottom 0.04 eV above r²SCAN's, whose gap is 3.60 eV with the supercell's settings. Unless it is said below, a deep level stays put while those edges move, so its depth changes by that edge's shift.", "The level (+1/0) is shallow: no deeper state of its electron was found by a search that began in PBEsol, and a hydrogen-like model with a calculated band mass of 0.37 free-electron masses binds it by roughly 0.1 eV.", "At a charge of +1, it has 4 Be at 2.24 Å and 6 S at 2.44 Å.", "From its element at 0 K, whatever else that would form, it costs 1.04 eV less.", "With the Fermi level less than 0.95 eV above the valence-band top its energy is below zero, so it would form until it had pushed the Fermi level back.", "Only the nearest neighbours are listed, so longer bonds may be left out. HSE06 often makes so wide a gap too narrow, by a few tenths of an eV or, in the widest, by over 2 eV, so levels may lie further from one edge or both than is given, and one just inside the true gap may be missed. The edges' error also passes into the formation energies of charged states, and of those with a shallow or localised carrier."]}, "run_times": {"this_property": ["Our DFT code, r²SCAN single point (2 atoms, 7×7×7 k-mesh): 1 s on 4 vCPUs (Intel Xeon).", "Our DFT code, HSE06 single point with band energies (2 atoms, 6×6×6 k-mesh, bands at 2 k-points): 3 s on 16 vCPUs (AMD EPYC).", "Our DFT code, r²SCAN single point with band energies (2 atoms, 9×9×9 k-mesh, bands at 4 k-points): 2 s on 4 vCPUs (AMD EPYC).", "Our DFT code, r²SCAN DFPT Γ-point phonons, permittivity and Born charges with their ground state (2 atoms, 7×7×7 k-mesh, 8×8×8 k-mesh for the field's response in a reduced basis): 19 s on 4 vCPUs (AMD EPYC).", "pydefect, finite-size charge corrections, 7 runs: 3 to 4 s each on 4 vCPUs (AMD EPYC), summing to 23 s.", "Its runs, timed or not, include those on the perfect crystal, and any on an element, but not those behind its hull of competing phases."]}}